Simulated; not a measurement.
{"formula": "ScTaFe2", "space_group": "P4/mmm", "property": "optical response and colour of a metal", "method": {"name": "r²SCAN", "program": "dft", "known_error": "In our tests on 21 metals, its reflectance near 633 nm missed the measured one by 4 percentage points in the median, but by 19 to 28 in copper, TiN and AuAl₂, and in an earlier test by 38 in VN."}, "notes": ["The spectrum is that of independent particles, without local fields or spin–orbit coupling. The free electrons' damping isn't calculated, but taken as 0.1 eV. The transitions between bands are smeared by 0.1 eV, and their lifetimes, which would smooth peaks and dips, are left out.", "A reflectance is a flat surface's at normal incidence, and the colour is that of its mirror reflection in daylight. They and ε are means over polarisations. The film is free-standing and has that mean ε, and the sunlight is AM1.5G. The sphere is far smaller than the wavelength, and a value for a range is a mean over photon energy. The dip is the lowest clear local minimum from 390 to 750 nm, and its place is only rough.", "These are the figures of the magnetic order that is given, and can change much with that order. The plasma energy and colour can be far off if the moments are false.", "The lowest plasmon is taken as the first energy at which ε₁ rises through zero with an ε₂ under 2, or under 5 if that zero is sharp. The strongest peak of energy loss can lie far higher. Over 8 eV ε₁ often grazes zero, so the plasmon can be many eV wide, and another zero could have counted. Its energy hasn't been tested against measurement.", "The remaining notes are on the crystal's structure and ground state.", "r²SCAN puts the magnetic metals Cr, Fe and Co too low in energy beside many of their compounds, so one that has been made can seem unstable, most of all where that element is among its competing phases.", "r²SCAN can give a metal moments that are too large, or that the real one lacks, and can choose the wrong order."], "structure": {"cell": {"a": 3.073, "c": 6.199}, "sites": [["Sc", "1a", 0, 0, 0], ["Ta", "1b", 0, 0, 0.5], ["Fe", "2h", 0.5, 0.5, 0.2703]], "relaxed_in": "r²SCAN", "starting_structure": "a calculated one from the Alexandria database"}, "values": {"unscreened_plasma_energy_of_free_electrons_eV": 3.37, "least_unscreened_plasma_energy_over_polarisations_eV": 2.56, "polarisation_of_plasmon_and_onset": "across c", "lowest_plasmon_eV": 9.78, "interband_onset_eV": null, "reflectance_percent": {"450 nm": 52, "550 nm": 49, "633 nm": 53, "650 nm": 54}, "permittivity_at_633_nm": {"ε1": 6.2, "ε2": 24}, "dip_in_reflectance": {"wavelength_nm": 550, "reflectance_percent": 49}, "interband_ε2": {"0.5 eV": 42, "0.75 eV": 31, "1 eV": 29, "1.25 eV": 26, "1.5 eV": 26, "2 eV": 23, "3 eV": 24, "5 eV": 15}, "colour_CIELAB": {"L*": 76, "a*": 3, "b*": -2, "C*": 4}, "sunlight_absorbed_by_an_opaque_piece_percent": 46, "daylight_through_a_10_nm_film_percent": 21, "width_of_hyperbolic_range_eV": 0.0, "absorption_of_a_small_sphere_in_water_um2_per_um3": {"400 to 700 nm": 9.2, "700 to 1350 nm": 4.2}, "mean_interband_ε2_from_800_to_2500_nm": 30}, "ground_state": {"method": "r²SCAN", "program": "dft", "energy_above_hull_meV_per_atom": 103, "magnetic_order": "antiferromagnetic"}, "notes_on_the_results": {"notes": ["The free electrons' plasma energy is 3.37 eV (3.7 across c and 2.6 along c). The plasmon is given for light polarised across c, where the crystal conducts best. That polarisation's ε₁ first rises through zero at 0.80 eV, but with an ε₂ of 33 that is too damped to count as a plasmon. The lowest zero that is sharp, or has little loss, is the plasmon at 9.78 eV.", "Up to 8 eV, the mean ε₂ of the transitions between bands has a local peak of 25 at 3.0 eV. For light polarised across c, the ε₂ of the transitions between bands is already over 1 at 0.3 eV, the lowest energy that is looked at, so no onset is given. A clear window, in which it stays under 1 just above the plasmon, is looked for only where the plasmon lies under 5 eV.", "At 633 nm, depending on the polarisation, it reflects 51% across c and 57% along c, a contrast of 6 points.", "The absorption of a small sphere of it in water has no strong, clear peak between 0.5 and 5 eV, but rises to 37 μm² per μm³ by 5 eV. The sphere's plasmon needs ε₁ near −3.5 and a small ε₂.", "From 0.32 eV to 0.80 eV, ε₁ is negative for one polarisation and positive for another, and that is the widest of several such stretches. But to count as hyperbolic it has to be larger in size than ε₂ in both, and no such range is 0.05 eV wide. Within that stretch it comes nearest at 0.44 eV, where ε is −32 + 66i across c and 19 + 39i along c."]}, "run_times": {"this_property": ["r²SCAN single point with independent-particle optics (4 atoms, 3,584 k-points, 1,792-point k-mesh for the optics, 69 bands, k·p interpolation between the k-points, spin-polarised): 2.0 min on 4 vCPUs (AMD EPYC)."]}}